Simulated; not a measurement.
{"formula": "Tl3BSe3", "space_group": "P2_1/m", "property": "point defect", "of": {"defect": "interstitial B"}, "method": {"name": "r²SCAN+rVV10 supercell at one k-point, searched from several starting structures in PBEsol, corrected for its size, and set against HSE06's band edges", "program": "VASP 6.6.1, with our DFT code for the band edges and the permittivity, and pydefect 0.10.1 for the correction"}, "notes": ["Each charge's spin was chosen at a k-point that splits degenerate levels, and in PBEsol unless another came close there, so a higher one may be the true one. Only its likeliest places were calculated, so a lower one may have been missed. Only the nearest neighbours are listed, so longer bonds may be left out.", "The remaining notes are on the crystal's structure and ground state.", "Without spin–orbit coupling, a narrow gap in r²SCAN+rVV10 of a compound of Sb, Te, Hg or Tl can be too wide as well as too narrow.", "With spin–orbit coupling a gap in r²SCAN+rVV10 is usually too narrow, so it needn't be nearer the real one than the gap without."], "caution": "Some of these results are doubtful; see the notes after them.", "structure": {"cell": {"a": 5.546, "b": 10.098, "c": 6.832, "beta": 97.01}, "sites": [["Tl", "2e", 0.1921, 0.25, 0.0201], ["Tl", "4f", 0.2679, 0.5571, 0.6672], ["B", "2e", 0.6071, 0.25, 0.7389], ["Se", "2e", 0.3106, 0.25, 0.5519], ["Se", "4f", 0.2456, 0.5822, 0.1669]], "relaxed_in": "r²SCAN+rVV10", "starting_structure": "a measured one from the Crystallography Open Database"}, "values": {"host_band_gap_eV": 1.23, "stable_charges": [3, 1, 0, -1], "further_charges_may_be_stable": true, "transition_levels": [{"charges": "+3/+1", "above_valence_band_eV": 0.16, "below_conduction_band_eV": 1.07}, {"charges": "+1/0", "above_valence_band_eV": 0.53, "below_conduction_band_eV": 0.7}, {"charges": "0/-1", "above_valence_band_eV": 0.84, "below_conduction_band_eV": 0.39}], "formation_energy_with_fermi_level_at_valence_band_top_eV": {"+3": 1.63, "+2": 1.82, "+1": 1.95, "0": 2.48, "-1": 3.33}, "formation_energy_with_fermi_level_in_mid_gap_eV": 2.48, "growth_for_these_energies": {"favours_the_defect": "most", "chemical_potentials_from_elements_at_0_K_eV": {"B": -0.28}, "in_equilibrium_with": ["solid Tl₄B₉Se₉ (structure by analogy)", "solid Tl₂Se (structure by analogy)"]}, "opposite_growth": {"chemical_potentials_from_elements_at_0_K_eV": {"B": -0.43}, "in_equilibrium_with": ["solid TlSe from the Materials Project"], "adds_to_formation_energy_eV": 0.16}, "unpaired_electrons": {"+3": 0, "+1": 0, "0": 1, "-1": 0}}, "ground_state": {"method": "r²SCAN+rVV10", "program": "our DFT code", "energy_above_hull_meV_per_atom": 0, "magnetic_order": "none"}, "notes_on_the_results": {"notes": ["Charges from +3 to −1 were calculated, in a supercell of 56 atoms whose images lie 12.2 Å apart. There, at one mean-value k-point, away from Γ, VASP relaxed about 27 defect structures with PBEsol, and then, with r²SCAN+rVV10, the best at each charge that the defect held. A relaxation stops, often at its first step in the second functional, once it is predicted to gain under 4 meV more in the first or 8 meV in the second, and that gain is counted. One that runs out of steps may have up to 50 meV left. The size correction (after Kumagai and Oba) uses a static permittivity of 22 to 32 by axis.", "Aligned by the mean electrostatic potential, HSE06's valence-band top lies 0.10 eV below r²SCAN+rVV10's, and its conduction-band bottom 0.09 eV above r²SCAN+rVV10's, whose gap is 1.05 eV with the supercell's settings. These values leave out spin–orbit coupling, which narrows the ground state's gap by 0.14 eV. Unless it is said below, a deep level stays put while those edges move, so its depth changes by that edge's shift.", "The level (+3/+1) takes more than one electron at once, but there the charge +2 lies 0.03 eV higher, so near that a negative U isn't shown.", "At a charge of +3, it has 3 Se at 1.99 Å and 1 B at 2.23 Å, and one Tl atom has moved 1.1 Å away from it. At a charge of +1, it has 1 B at 1.60 Å and 1 Se at 1.76 Å, and one Se atom has moved 1.1 Å away from it. At a charge of 0, with one unpaired electron and 37% of the atoms' spin on one B, it has 1 B at 1.62 Å and 1 Se at 1.87 Å. At a charge of −1, it has 1 B at 1.63 Å and 1 Se at 1.92 Å.", "From its element at 0 K, whatever else that would form, it costs 0.28 eV less.", "No figures are given for its capture of an electron at a charge of +1, since its two charges' structures may be different orientations of the defect.", "That near the valence-band top, and at so high a charge, (+3/+1) may not lie in the gap at all, given the error of the correction for the cell's size.", "The search started with this B in the crystal's open spaces, in a bond, and sharing a site with an atom of each element, though the outermost charges may have begun only in the open spaces. Where that left a charge with several likely forms, r²SCAN+rVV10 relaxed each, and chose among them. A lower form that none of the starts leads to isn't ruled out."], "on_the_method": {"known_error": "This sort of defect wasn't checked systematically, but donors' levels deeper than 0.1 eV were 0.4 eV from measured ones on average, and anion vacancies' 0.6 eV; formation energies were 0.5 eV off for Schottky and Frenkel pairs, nearly all in halides, and a like calculation of neutral oxygen vacancies was 0.8 eV off."}}, "run_times": {"this_property": ["Our DFT code, r²SCAN single point (14 atoms, 24 k-points): 13 s on 4 vCPUs (AMD EPYC).", "Our DFT code, r²SCAN single point (14 atoms, 108 k-points): 11 s on 16 vCPUs (AMD EPYC).", "Our DFT code, r²SCAN single point with band energies, 3 runs (14 atoms, 24 k-points): from 10 s (bands at 57 k-points) to 13 s (bands at 78 k-points) on 16 vCPUs (AMD EPYC), summing to 33 s.", "Our DFT code, HSE06 single point with band energies (14 atoms, 40 k-points, bands at 5 k-points): 4.2 min on 16 vCPUs (AMD EPYC).", "Our DFT code, r²SCAN single point with band energies (14 atoms, 72 k-points, bands at 4 k-points): 17 s on 4 vCPUs (AMD EPYC).", "Our DFT code, r²SCAN DFPT Γ-point phonons, permittivity and Born charges with their ground state (14 atoms, 60 k-points, further k-points of its own for the field's response): 2.7 min on 16 vCPUs (AMD EPYC).", "pydefect, finite-size charge corrections, 36 runs: 2 to 3 s each on 4 vCPUs, summing to 87 s.", "Its runs, timed or not, include those on the perfect crystal, and any on an element, but not those behind its hull of competing phases."]}}